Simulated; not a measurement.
{"formula": "C16H8Cl3Cu2N4S4Se4", "space_group": "P-1", "property": "optical response and colour of a metal", "method": {"name": "r²SCAN+rVV10", "program": "dft", "known_error": "In our tests on 21 metals, its reflectance near 633 nm missed the measured one by 4 percentage points in the median, but by 19 to 28 in copper, TiN and AuAl₂, and in an earlier test by 38 in VN."}, "notes": ["The spectrum is that of independent particles, without local fields or spin–orbit coupling. The free electrons' damping isn't calculated, but taken as 0.1 eV. The transitions between bands are smeared by 0.1 eV, and their lifetimes, which would smooth peaks and dips, are left out.", "A reflectance is a flat surface's at normal incidence, and the colour is that of its mirror reflection in daylight. They and ε are means over polarisations. The film is free-standing and has that mean ε, and the sunlight is AM1.5G. The sphere is far smaller than the wavelength, and a value for a range is a mean over photon energy. The dip is the lowest clear local minimum from 390 to 750 nm, and its place is only rough.", "The lowest plasmon is taken as the first energy at which ε₁ rises through zero with an ε₂ under 2, or under 5 if that zero is sharp. The strongest peak of energy loss can lie far higher."], "caution": "Some of these results are doubtful; see the notes after them.", "values": {"unscreened_plasma_energy_of_free_electrons_eV": 0.81, "least_unscreened_plasma_energy_over_polarisations_eV": 0.25, "polarisation_of_plasmon_and_onset": "in the direction in which the crystal conducts best", "lowest_plasmon_eV": 0.73, "interband_onset_eV": null, "width_of_clear_window_above_plasmon_eV": 0.64, "reflectance_percent": {"450 nm": 13, "550 nm": 20, "633 nm": 18, "650 nm": 17}, "permittivity_at_633_nm": {"ε1": 6.2, "ε2": 1.7}, "dip_in_reflectance": {"wavelength_nm": 450, "reflectance_percent": 13}, "interband_ε2": {"0.5 eV": 0.74, "0.75 eV": 0.41, "1 eV": 0.43, "1.25 eV": 1.8, "1.5 eV": 2.0, "2 eV": 2.0, "3 eV": 1.4, "5 eV": 3.6}, "colour_CIELAB": {"L*": 50, "a*": 2, "b*": 11, "C*": 11}, "sunlight_absorbed_by_an_opaque_piece_percent": 83, "daylight_through_a_10_nm_film_percent": 71, "width_of_hyperbolic_range_eV": 0.35, "absorption_of_a_small_sphere_in_water_um2_per_um3": {"400 to 700 nm": 6.7, "700 to 1350 nm": 2.6}, "mean_interband_ε2_from_800_to_2500_nm": 1.0}, "structure": {"cell": {"a": 6.883, "b": 7.502, "c": 11.584, "alpha": 84.03, "beta": 89.89, "gamma": 79.03}, "sites": [["Cu", "2i", 0.302, 0.0526, 0.0613], ["C", "2i", 0.153, 0.5533, 0.2012], ["C", "2i", 0.1916, 0.3367, 0.3554], ["C", "2i", 0.1969, 0.4198, 0.1265], ["C", "2i", 0.2321, 0.1989, 0.2809], ["C", "2i", 0.2469, 0.0142, 0.4962], ["C", "2i", 0.2663, 0.8863, 0.5901], ["C", "2i", 0.2911, 0.7206, 0.7962], ["C", "2i", 0.3261, 0.5873, 0.7254], ["N", "2i", 0.1533, 0.5116, 0.3167], ["N", "2i", 0.2383, 0.241, 0.1664], ["H", "2i", 0.1185, 0.6967, 0.168], ["H", "2i", 0.2041, 0.452, 0.0335], ["H", "2i", 0.2958, 0.7012, 0.8902], ["H", "2i", 0.3615, 0.4428, 0.7551], ["Se", "2i", 0.1901, 0.2644, 0.5171], ["Se", "2i", 0.2768, 0.951, 0.3422], ["S", "2i", 0.2421, 0.9431, 0.7326], ["S", "2i", 0.3182, 0.6523, 0.5781], ["Cl", "1a", 0, 0, 0], ["Cl", "2i", 0.4825, 0.2161, 0.9192]], "relaxed_in": "r²SCAN+rVV10", "starting_structure": "a measured one from the Crystallography Open Database"}, "ground_state": {"method": "r²SCAN+rVV10", "program": "dft", "energy_above_hull_meV_per_atom": 368, "magnetic_order": "none"}, "notes_on_the_results": {"notes": ["The free electrons' plasma energy is 0.81 eV (1.4 along a, 0.3 nearly perpendicular to the ac plane and 0.3 nearly perpendicular to the ab plane). The plasmon is given for light polarised in the direction in which the crystal conducts best. With the transitions between bands, the lowest plasmon lies at 0.73 eV, where that polarisation's ε₁ rises through zero and ε₂, with the free electrons' part, is 0.71.", "Up to 8 eV, the mean ε₂ of the transitions between bands has 6 peaks, of which the lowest in energy and the most prominent are 2.0 at 1.4 eV, 4.8 at 2.2 eV, 3.9 at 3.5 eV and 3.6 at 5.0 eV. For light polarised in the direction in which the crystal conducts best, the ε₂ of the transitions between bands is already over 1 at 0.3 eV, the lowest energy that is looked at, so no onset is given. But it falls under 1 higher up. Counting only energies below 5 eV, it stays there longest from 1.62 eV, and that stretch ends at 4.71 eV. It stays under 1 from the plasmon up to 1.37 eV, which is a clear window of 0.64 eV.", "At 633 nm, by axis, ε is 2.3 + 0.57i at 10° from a, 7.0 + 2.1i at 41° from c and 9.4 + 2.3i at 47° from b. Depending on the polarisation, the reflectance runs from 5 to 27%, a contrast of 22 points.", "Between 0.5 and 5 eV, a small sphere of it in water absorbs with its most prominent peak at 3.68 eV, where its cross-section for each volume is 24 μm² per μm³ and ε is −0.37 + 3.9i for the polarisation that absorbs most. By 5 eV that cross-section has risen further, to 30. The sphere's plasmon needs ε₁ near −3.5 and a small ε₂.", "From 0.3 eV, the lowest energy that is looked at, to 0.65 eV the crystal is hyperbolic: ε₁ is negative for one polarisation and positive for another, and in both larger in size than ε₂. The loss matters least at 0.39 eV, where ε is −8.5 + 3.4i along a and 6.7 + 0.87i at 22° from b. Its upper end is set by the negative ε₁, and just beyond it ε is −0.86 + 0.86i along a.", "Local fields would change ε most for light polarised perpendicular to its chains. Its free electrons move almost only along one direction. Such a metal often opens a gap by a Peierls distortion, which needs a larger cell or less symmetry than the relaxation allows.", "The remaining notes are on the crystal's structure and ground state.", "The ground state's Fermi level lies about 0.2 eV below a gap of about 0.8 eV, with 1 hole between them for every 41 atoms."]}, "run_times": {"this_property": ["r²SCAN+rVV10 single point with independent-particle optics (41 atoms, 120 k-points, 179 empty bands): 2.6 h on 16 vCPUs (AMD EPYC)."]}}